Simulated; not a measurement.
{"formula": "LaZnSbO", "space_group": "P4/nmm", "property": "point defect", "of": {"defect": "Ho on La's site"}, "method": {"name": "HSE06 supercell at one k-point, with the atoms held where r²SCAN left them after a search in PBEsol, and corrected for its size, with the 4f electrons of Ho held in the core, as many as Ho³⁺ has", "program": "VASP 6.6.1, with our DFT code for the band gap and the permittivities, and pydefect 0.10.1 for the correction", "known_error": "This sort of defect wasn't checked systematically, but donors' levels deeper than 0.1 eV were 0.3 eV from measured ones on average, and anion vacancies' 0.5 eV; any level at which the 4f shell of Ho gains or loses an electron is missing, and so is any charge that needs one."}, "notes": ["Charges from +2 to −2 were calculated, in a supercell of 48 atoms whose images lie 9.5 Å apart. There, at one mean-value k-point, away from Γ, VASP relaxed 13 defect structures with PBEsol, and then, with r²SCAN, the best at each charge that the defect held. A relaxation stops, often at its first step in the second functional, once it is predicted to gain under 4 meV more in the first or 8 meV in the second, and that gain is counted. One that runs out of steps may have up to 50 meV left. The size correction (after Kumagai and Oba) uses a static permittivity of 24 to 26 by axis, from our DFT code's perturbation theory with r²SCAN. That functional gives this crystal a direct gap of only 0.20 eV, so the permittivity is a rough one, from a coarse k-mesh that avoids the points of high symmetry.", "The 4f electrons of Ho are held in the core, so any band edge, level or trapping that they would bring is left out.", "An electron that might trap itself beside it wasn't sought. Only the nearest neighbours are listed, so longer bonds may be left out.", "The remaining notes are on the crystal's structure and ground state.", "With spin–orbit coupling a gap in r²SCAN is usually too narrow, so it needn't be nearer the real one than the gap without."], "caution": "The crystal's structure or ground state is in some doubt; see the notes after the results.", "values": {"host_band_gap_eV": 0.58, "stable_charges": [0], "transition_levels": []}, "structure": {"origin_choice": 2, "cell": {"a": 4.228, "c": 9.602}, "sites": [["La", "2c", 0.25, 0.25, 0.3796], ["Zn", "2a", 0.75, 0.25, 0], ["Sb", "2c", 0.25, 0.25, 0.8226], ["O", "2b", 0.75, 0.25, 0.5]], "relaxed_in": "r²SCAN", "starting_structure": "a calculated one from the Materials Project"}, "ground_state": {"method": "r²SCAN", "program": "our DFT code", "energy_above_hull_meV_per_atom": 0, "magnetic_order": "none"}, "notes_on_the_results": {"notes": ["VASP then ran HSE06 on one of the defect's structures and on the perfect cell, with the atoms held. Those are the states that were stable in r²SCAN or might become so, and the hybrid hasn't tested any other charge. The valence-band top is the perfect cell's highest level, moved by r²SCAN's step from its k-point to the true top, and the gap of 0.6 eV is HSE06's by our DFT code. Spin–orbit coupling is left out, and may narrow that gap by up to a few tenths of an eV.", "The defect is neutral at every Fermi level, with no level found in the gap. No positive state was found to be stable in the gap. No negative state was found to be stable in the gap.", "Counting from the valence-band top, the study from r²SCAN's energies, in the same gap, has no level in the gap.", "At a charge of 0, it has 4 O at 2.25 Å, where La had 4 O at 2.41 Å.", "The remaining notes are on the crystal's structure and ground state.", "In r²SCAN, a gap as narrow as this crystal's is often half the real one, or less."]}, "run_times": {"this_property": ["Our DFT code, r²SCAN single point (8 atoms, 64 k-points): 8 s on 4 vCPUs (Intel Xeon).", "Our DFT code, HSE06 single point (8 atoms, 147 k-points): 2.0 min on 16 vCPUs (Intel Xeon).", "Our DFT code, HSE06 single point with band energies, 5 runs (8 atoms, 147 k-points): from 2.5 min (bands at 5 k-points) to 4.9 min (bands at 9 k-points) on 16 vCPUs (Intel Xeon), summing to 19 min.", "Our DFT code, r²SCAN single point with band energies (8 atoms, 147 k-points, bands at 4 k-points): 11 s on 4 vCPUs (Intel Xeon).", "Our DFT code, r²SCAN DFPT permittivity and Born charges with their ground state (8 atoms, 75 k-points): 5.6 min on 4 vCPUs (Intel Xeon).", "Our DFT code, r²SCAN DFPT Γ-point phonons with their ground state (8 atoms, 75 k-points): 6.2 min on 16 vCPUs (Intel Xeon).", "pydefect, finite-size charge corrections, 11 runs: 2 to 3 s each on 4 vCPUs, summing to 23 s.", "Its runs, timed or not, include those on the perfect crystal, and the semilocal search for the defect's structures."]}}